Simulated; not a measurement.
{"material": "amorphous SiO₂/largely crystalline HfO₂ with an oxide layer of 75% Ge and 25% Sr", "family": "dipole layers between amorphous silica and largely crystalline hafnia", "design": {"dopant": "Ge", "codopant": "Sr", "share": 25}, "added_cations_1e14_per_cm2": {"Ge": 5.44, "Sr": 1.81}, "method": "Learned potentials made this structure. NEP89 quenched the two films, and PET-MAD relaxed them, and then, with every mass set to 25 u, melted the middle of the stack at 5000 K, held it at 3200 K for 4.5 ps, cooled it to 1400 K in 9 ps and then to 100 K, and relaxed it. r²SCAN at 500 eV (PAW, Γ point, dipole correction) then relaxed it for up to 12 steps, towards 0.12 eV/Å. Atoms tagged 0 stayed where the potentials put them, and those tagged 2 moved as one body. The undoped stacks' and crystalline oxides' values were calculated beforehand in the DFT code, with the same PAW files. A threshold shift is the vacuum step of a blank, which is the same stack with a layer of HfO₂, less this stack's.", "check_against_measurements": "This method missed its check: for six elements, differences between mean shifts were 0.32 V off, where 0.25 was allowed and predicting no change gives 0.44. That supports a large change's direction, and not its size. The other quantities are unchecked. No measured shift was compared for Ge. Measured with Sr alone, in other stacks: the most negative of five caps of unknown dose (Kirsch et al., Applied Physics Letters, 2008), whose shifts were 0.25 to 0.6 V in size (Sivasubramani et al., VLSI Symposium 2007).", "limits": "There is no silicon channel, gate metal or fixed charge, and the layer was put at the interface by hand. The potentials have no explicit long-range electrostatics. PET-MAD's energies favour large dipoles more than r²SCAN's do, so it probably exaggerates differences between layers. The slab's free faces can set its gap. The melt's height is fixed by an assumed volume for each oxide, which the added thickness mostly repeats.", "note": "This is one small glass. Its step scatters from glass to glass by 0.6 to 1.2 V, depending on the layer, so only the mean of many is a prediction. A state's shares are as the DFT code divides it among the atoms, and another division would give other shares.", "zero_of_the_shifts": "The blank only adds HfO₂ to HfO₂, which should shift nothing, yet its vacuum step lies 0.26 ± 0.05 V from that of the stack with no layer, for an unknown cause. So the zero of these shifts is unsure by about that much, and those from the blank were mostly more negative than the measured ones.", "threshold_shift_of_all_cells_V": {"mean": -0.5, "standard_error": 0.07, "cells": 128, "mean_from_the_stack_with_no_layer": -0.235}, "r2SCAN": {"vacuum_step_hafnia_less_silica_eV": -0.576, "slab_gap_eV": 3.483, "highest_filled_state_shares": {"Si": 0.0, "O": 0.95, "Hf": 0.05, "Sr": 0.0, "Ge": 0.0}, "lowest_empty_state_shares": {"Si": 0.03, "O": 0.59, "Hf": 0.12, "Sr": 0.02, "Ge": 0.24}, "threshold_shift_V": -0.665, "largest_force_left_eV_per_angstrom": 0.103, "dopants": {"Ge": {"effective_coordination_number": 4.31, "oxygen_bond_angstrom": 1.794, "share_of_its_oxygens_on_Si": 0.36, "share_of_its_oxygens_on_Hf": 0.76}, "Sr": {"effective_coordination_number": 5.37, "oxygen_bond_angstrom": 2.533, "share_of_its_oxygens_on_Si": 0.5, "share_of_its_oxygens_on_Hf": 0.75}}, "Si_O_Si_bridges": 41, "oxygens_on_one_Si": 14, "O_O_bonds": 0}, "structure_from_the_learned_potentials": {"cell_angstrom": [10.5, 10.5, 29.0], "elements": "Si Si O O O O Si Si O Si Si Si O O Si O O O O O Si Si Si O Si Si O O Si Si O Si O O O O O Si Si O O O O O O O O O O O Si O Si O O O Si O O O Si O O O O O O O O Si Si O O O O O Hf Hf Hf O O O Hf O O O O O Hf O Hf O Hf O O O O Hf O O Hf O Hf Hf Hf O O Hf Hf O Hf O O O O O Hf O O O O O Hf Hf Hf O Hf O Hf O O O O O O Hf O O O O O Hf O Hf O O O O Sr Sr O Ge Ge O O Ge O O Ge O Ge O O O O Ge", "tags": "1110111010001000001010101001111100010000111001100100101001011110011001011121111112121222212121211222122211121122221211122121211222111122222211211111111111111111111111", "positions_angstrom": [[1.869, 9.671, 12.333], [8.157, 1.03, 9.212], [9.59, 5.919, 10.58], [2.651, 1.291, 7.172], [9.562, 5.461, 19.118], [6.859, 0.012, 14.297], [4.383, 8.138, 12.05], [8.625, 1.405, 6.062], [5.503, 3.187, 11.952], [2.862, 2.906, 7.102], [1.826, 6.92, 8.455], [10.411, 3.842, 6.013], [10.205, 6.926, 15.411], [6.499, 3.457, 7.336], [7.624, 4.631, 7.38], [4.256, 3.054, 6.181], [7.015, 5.874, 6.556], [8.949, 10.359, 5.64], [4.906, 6.63, 12.269], [7.37, 8.236, 5.514], [9.605, 10.39, 11.684], [3.783, 0.12, 7.21], [2.357, 4.246, 9.815], [3.461, 9.398, 6.178], [7.078, 9.228, 13.227], [7.291, 8.768, 8.72], [8.755, 1.414, 7.706], [7.678, 2.398, 13.09], [7.403, 1.545, 14.453], [7.988, 6.002, 10.165], [10.066, 1.162, 12.521], [10.292, 4.52, 11.031], [2.096, 7.242, 5.309], [6.136, 8.044, 7.83], [7.091, 1.838, 5.576], [0.997, 2.613, 14.375], [9.135, 4.276, 6.926], [0.604, 6.722, 5.796], [6.324, 7.329, 6.367], [3.176, 3.6, 8.561], [2.046, 0.178, 13.582], [0.314, 9.298, 12.0], [7.318, 2.189, 10.022], [7.843, 4.937, 8.944], [9.776, 2.42, 5.431], [7.574, 7.584, 9.908], [1.679, 8.351, 9.236], [1.421, 3.504, 6.596], [3.222, 7.095, 7.632], [9.078, 3.464, 11.396], [3.409, 7.758, 6.154], [8.639, 8.682, 7.761], [4.032, 3.536, 12.479], [4.869, 7.239, 5.645], [4.114, 8.272, 10.471], [10.0, 7.893, 5.532], [8.78, 8.806, 6.113], [2.451, 10.254, 10.927], [7.026, 10.352, 8.968], [7.136, 5.162, 11.306], [2.252, 1.637, 14.216], [3.128, 3.932, 11.199], [0.783, 3.802, 9.95], [5.224, 0.85, 6.985], [3.758, 9.966, 8.67], [0.338, 9.817, 15.468], [2.175, 5.839, 9.599], [0.204, 5.249, 5.176], [0.657, 6.54, 7.414], [2.962, 9.198, 9.794], [5.748, 2.313, 6.464], [9.342, 0.352, 10.127], [9.151, 4.522, 14.501], [5.932, 2.41, 20.193], [7.796, 2.523, 23.819], [2.451, 6.795, 15.856], [4.227, 7.324, 16.852], [8.398, 6.29, 14.93], [2.441, 8.121, 19.396], [6.166, 0.755, 18.159], [8.4, 10.058, 16.984], [2.546, 6.028, 23.812], [9.861, 7.658, 19.736], [10.238, 2.526, 23.762], [2.719, 1.469, 15.803], [7.798, 6.022, 23.814], [2.539, 9.527, 23.816], [10.191, 7.779, 21.805], [8.942, 7.775, 23.391], [3.554, 9.526, 20.051], [6.355, 9.523, 22.291], [0.753, 2.434, 20.1], [8.943, 0.772, 23.394], [1.174, 6.324, 20.148], [7.469, 4.27, 22.002], [8.029, 7.412, 18.792], [8.949, 9.509, 19.666], [3.69, 0.774, 23.392], [4.942, 0.773, 21.807], [7.471, 0.771, 22.005], [9.776, 2.949, 13.335], [4.942, 7.772, 21.805], [3.69, 7.776, 23.388], [3.692, 4.275, 23.393], [10.095, 0.691, 19.727], [5.367, 3.201, 17.885], [1.244, 3.509, 17.451], [1.106, 6.028, 22.285], [7.207, 9.315, 18.475], [6.514, 5.436, 19.656], [6.356, 6.022, 22.29], [7.47, 7.774, 22.003], [4.942, 4.273, 21.808], [10.193, 0.774, 21.806], [0.883, 9.392, 20.158], [10.238, 6.027, 23.759], [6.356, 4.147, 16.347], [0.537, 7.83, 18.144], [4.879, 5.368, 16.984], [2.22, 7.778, 21.997], [2.221, 0.777, 22.0], [6.2, 9.703, 20.157], [6.355, 2.52, 22.292], [4.64, 4.784, 19.057], [1.103, 9.528, 22.286], [7.755, 3.712, 17.857], [4.688, 0.561, 19.768], [10.234, 9.528, 23.761], [1.106, 2.526, 22.288], [2.544, 2.527, 23.817], [5.683, 8.666, 17.304], [8.184, 9.756, 12.174], [7.623, 5.842, 16.745], [3.834, 6.705, 18.86], [4.98, 9.523, 23.759], [8.943, 4.271, 23.389], [4.986, 2.523, 23.765], [4.988, 6.027, 23.765], [7.791, 9.523, 23.824], [2.22, 4.276, 22.002], [7.606, 7.877, 13.932], [0.918, 4.297, 19.388], [10.192, 4.272, 21.803], [1.071, 8.131, 16.297], [2.86, 4.173, 19.432], [4.876, 7.368, 14.93], [5.582, 9.124, 12.571], [6.486, 5.167, 14.48], [4.884, 0.264, 16.18], [1.335, 5.03, 14.798], [3.888, 4.676, 13.698], [1.95, 1.898, 17.412], [7.901, 5.589, 18.556], [0.348, 0.948, 17.612], [3.44, 2.258, 13.304], [9.719, 0.349, 16.254], [3.216, 1.264, 18.4], [8.949, 1.555, 15.122], [7.19, 3.338, 11.386], [2.819, 8.785, 17.426], [5.066, 6.016, 13.886], [8.494, 1.681, 19.283], [2.896, 8.438, 12.733], [0.495, 4.494, 12.488], [6.36, 2.289, 15.43], [6.926, 2.329, 18.741]]}, "structure_after_r2SCAN": {"cell_angstrom": [10.5, 10.5, 29.0], "elements": "Si Si O O O O Si Si O Si Si Si O O Si O O O O O Si Si Si O Si Si O O Si Si O Si O O O O O Si Si O O O O O O O O O O O Si O Si O O O Si O O O Si O O O O O O O O Si Si O O O O O Hf Hf Hf O O O Hf O O O O O Hf O Hf O Hf O O O O Hf O O Hf O Hf Hf Hf O O Hf Hf O Hf O O O O O Hf O O O O O Hf Hf Hf O Hf O Hf O O O O O O Hf O O O O O Hf O Hf O O O O Sr Sr O Ge Ge O O Ge O O Ge O Ge O O O O Ge", "tags": "1110111010001000001010101001111100010000111001100100101001011110011001011121111112121222212121211222122211121122221211122121211222111122222211211111111111111111111111", "positions_angstrom": [[1.836, 9.673, 12.295], [8.148, 1.036, 9.204], [9.577, 5.946, 10.542], [2.651, 1.291, 7.172], [9.408, 5.51, 18.983], [6.803, 0.048, 14.175], [4.344, 8.132, 11.995], [8.625, 1.405, 6.062], [5.452, 3.205, 11.886], [2.862, 2.906, 7.102], [1.826, 6.92, 8.455], [10.411, 3.842, 6.013], [10.082, 6.943, 15.381], [6.499, 3.457, 7.336], [7.624, 4.631, 7.38], [4.256, 3.054, 6.181], [7.015, 5.874, 6.556], [8.949, 10.359, 5.64], [4.854, 6.617, 12.184], [7.37, 8.236, 5.514], [9.586, 10.393, 11.644], [3.783, 0.12, 7.21], [2.328, 4.244, 9.794], [3.461, 9.398, 6.178], [7.035, 9.248, 13.134], [7.291, 8.768, 8.72], [8.755, 1.414, 7.706], [7.627, 2.428, 12.985], [7.324, 1.583, 14.348], [7.97, 6.012, 10.158], [10.029, 1.163, 12.488], [10.269, 4.536, 10.972], [2.096, 7.242, 5.309], [6.136, 8.044, 7.83], [7.091, 1.838, 5.576], [0.945, 2.636, 14.283], [9.135, 4.276, 6.926], [0.604, 6.722, 5.796], [6.324, 7.329, 6.367], [3.176, 3.6, 8.561], [1.998, 0.171, 13.551], [0.284, 9.293, 11.959], [7.288, 2.189, 9.993], [7.843, 4.937, 8.944], [9.776, 2.42, 5.431], [7.56, 7.591, 9.902], [1.648, 8.36, 9.204], [1.421, 3.504, 6.596], [3.222, 7.095, 7.632], [9.057, 3.473, 11.314], [3.409, 7.758, 6.154], [8.639, 8.682, 7.761], [3.985, 3.513, 12.443], [4.869, 7.239, 5.645], [4.06, 8.256, 10.422], [10.0, 7.893, 5.532], [8.78, 8.806, 6.113], [2.419, 10.269, 10.896], [7.026, 10.352, 8.968], [7.122, 5.169, 11.295], [2.186, 1.646, 14.156], [3.055, 3.89, 11.181], [0.75, 3.817, 9.88], [5.224, 0.85, 6.985], [3.758, 9.966, 8.67], [0.19, 9.86, 15.346], [2.172, 5.843, 9.598], [0.204, 5.249, 5.176], [0.657, 6.54, 7.414], [2.926, 9.207, 9.771], [5.748, 2.313, 6.464], [9.353, 0.365, 10.088], [9.084, 4.543, 14.41], [5.756, 2.459, 20.063], [7.59, 2.567, 23.692], [2.331, 6.872, 15.721], [4.086, 7.363, 16.742], [8.311, 6.304, 14.84], [2.285, 8.163, 19.288], [5.994, 0.783, 18.028], [8.238, 10.108, 16.848], [2.34, 6.072, 23.686], [9.696, 7.696, 19.602], [10.032, 2.57, 23.635], [2.614, 1.501, 15.748], [7.592, 6.066, 23.687], [2.334, 9.571, 23.69], [9.986, 7.822, 21.678], [8.737, 7.819, 23.265], [3.364, 9.581, 19.958], [6.15, 9.567, 22.165], [0.572, 2.48, 19.975], [8.738, 0.816, 23.267], [1.005, 6.368, 20.027], [7.263, 4.314, 21.876], [7.854, 7.446, 18.671], [8.781, 9.542, 19.526], [3.484, 0.818, 23.265], [4.736, 0.817, 21.68], [7.265, 0.814, 21.879], [9.73, 2.976, 13.257], [4.737, 7.816, 21.678], [3.484, 7.82, 23.262], [3.486, 4.319, 23.267], [9.92, 0.726, 19.61], [5.212, 3.22, 17.733], [1.083, 3.561, 17.324], [0.901, 6.072, 22.159], [7.048, 9.359, 18.359], [6.344, 5.458, 19.519], [6.15, 6.066, 22.164], [7.264, 7.818, 21.877], [4.736, 4.317, 21.682], [9.988, 0.818, 21.679], [0.702, 9.432, 20.032], [10.033, 6.071, 23.632], [6.218, 4.176, 16.23], [0.383, 7.88, 18.019], [4.722, 5.396, 16.848], [2.014, 7.822, 21.871], [2.015, 0.821, 21.874], [6.015, 9.734, 20.024], [6.149, 2.564, 22.165], [4.476, 4.814, 18.905], [0.898, 9.571, 22.16], [7.6, 3.742, 17.744], [4.51, 0.599, 19.655], [10.028, 9.571, 23.634], [0.901, 2.57, 22.162], [2.339, 2.571, 23.691], [5.537, 8.715, 17.158], [8.149, 9.765, 12.086], [7.49, 5.864, 16.623], [3.68, 6.745, 18.734], [4.775, 9.567, 23.633], [8.737, 4.315, 23.262], [4.781, 2.567, 23.639], [4.783, 6.071, 23.638], [7.586, 9.567, 23.698], [2.015, 4.32, 21.876], [7.547, 7.904, 13.848], [0.755, 4.34, 19.281], [9.987, 4.316, 21.677], [0.951, 8.197, 16.196], [2.694, 4.224, 19.296], [4.778, 7.376, 14.825], [5.546, 9.126, 12.474], [6.412, 5.174, 14.366], [4.786, 0.298, 16.029], [1.215, 5.038, 14.823], [3.827, 4.658, 13.645], [1.796, 1.95, 17.322], [7.74, 5.624, 18.433], [0.2, 0.99, 17.502], [3.417, 2.223, 13.268], [9.583, 0.387, 16.154], [3.04, 1.343, 18.339], [8.853, 1.619, 15.032], [7.154, 3.344, 11.352], [2.678, 8.835, 17.32], [4.983, 6.016, 13.803], [8.31, 1.682, 19.139], [2.867, 8.447, 12.688], [0.465, 4.505, 12.427], [6.26, 2.317, 15.302], [6.749, 2.355, 18.611]]}, "run_times": ["melt and quench of 2 cells with the learned potential PET-MAD, 64 runs (166 atoms): 2,012 to 7,295 s each on 4 vCPUs (AMD EPYC, Intel Xeon).", "r²SCAN relaxation, 128 runs (166 atoms): 103 to 1,021 s each on 16 vCPUs (AMD EPYC, Intel Xeon).", "HSE06 single point, 4 runs (166 atoms): 735 to 802 s each on 16 vCPUs (AMD EPYC, Intel Xeon)."]}